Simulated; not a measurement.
{"formula": "Ba2MgBr6", "space_group": "P2_1/c", "property": "Bader charges", "method": {"name": "r²SCAN+rVV10, with Bader's analysis of the density", "program": "our DFT code", "known_error": "In our tests on over 100 crystals, our DFT code's and VASP's mean charges of an element differed by 0.01 e in the median, and by about 0.3 e at most, in perchlorates, where our DFT code's match a calculation with all the electrons."}, "notes": ["A Bader charge is not an oxidation state: in a salt it's usually smaller, and in an alloy it also counts how the atoms share the space.", "Our own script averages the atoms' charges, and gives any maximum of the density on a bond between two like atoms of a non-metal or metalloid to those atoms.", "The remaining notes are on the crystal's structure and ground state.", "The gap of a halide in r²SCAN+rVV10 is typically 25 to 35% too narrow, by our tests."], "structure": {"cell": {"a": 6.942, "b": 8.222, "c": 12.094, "beta": 123.51}, "sites": [["Ba", "4e", 0.2854, 0.1036, 0.743], ["Mg", "2a", 0, 0, 0], ["Br", "4e", 0.1616, 0.019, 0.2538], ["Br", "4e", 0.2116, 0.7055, 0.0479], ["Br", "4e", 0.3678, 0.1673, 0.046]], "relaxed_in": "r²SCAN+rVV10", "starting_structure": "a calculated one from the Alexandria database"}, "values": {"mean_charges_e": {"Ba": 1.58, "Mg": 1.71, "Br": -0.81}, "mean_basin_volumes_Å3": {"Ba": 26.9, "Mg": 5.9, "Br": 38.0}}, "ground_state": {"method": "r²SCAN+rVV10", "program": "our DFT code", "energy_above_hull_meV_per_atom": 7, "magnetic_order": "none"}, "run_times": {"this_property": ["Our DFT code, r²SCAN+rVV10 single point with Bader charges (18 atoms, 72 k-points): 25 s on 16 vCPUs (Intel Xeon)."]}}